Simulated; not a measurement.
{"formula": "Mn2Au3Al", "space_group": "Cmmm", "property": "electric field gradients and quadrupole couplings", "method": {"name": "r²SCAN", "program": "dft", "known_error": "These runs use the DFT code's usual PAW data, as the ground state did."}, "notes": ["The gradients are for atoms at rest. Vzz is the tensor's principal value of largest size. A coupling is the size of eQVzz/h, for the isotope's tabulated quadrupole moment Q (Stone, IAEA, INDC(NDS)-0833, 2021). A site's number counts its element's sites in the structure's order.", "Spin–orbit coupling is left out, which can move the gradients at and beside Au. In our tests it moved some heavy elements' by next to nothing, and Bi's in Bi₂Se₃ by over half.", "The gradients are those of the magnetic state, whose order, uneven filling of the orbitals or slight distortion can give a site a gradient or an asymmetry that the structure's symmetry forbids. Where it makes a site's atoms differ, the largest is given. An NQR line leaves out the hyperfine field of that order, which would split it.", "The remaining notes are on the crystal's structure and ground state.", "r²SCAN can give a metal moments that are too large, or that the real one lacks, and can choose the wrong order.", "r²SCAN's large moments on Mn made several metals' volumes over 5% too large in our tests."], "caution": "Some of these results are doubtful; see the notes after them.", "values": {"sites": {"Mn1": {"Vzz_1e21_V_per_m2": 1.29, "asymmetry": 0.36, "isotope": "55Mn", "quadrupole_coupling_size_MHz": 10.3, "highest_NQR_line_MHz": 3.01}, "Mn2": {"Vzz_1e21_V_per_m2": 0.61, "asymmetry": 0.63, "isotope": "55Mn", "quadrupole_coupling_size_MHz": 4.86, "highest_NQR_line_MHz": 1.37}, "Mn3": {"Vzz_1e21_V_per_m2": -0.74, "asymmetry": 0.38, "isotope": "55Mn", "quadrupole_coupling_size_MHz": 5.87, "highest_NQR_line_MHz": 1.72}, "Au1": {"Vzz_1e21_V_per_m2": -5.25, "asymmetry": 0.79, "Vzz_axis": "at 71° to its shortest bond (to Al)", "isotope": "197Au", "quadrupole_coupling_size_MHz": 69.5, "highest_NQR_line_MHz": 38.1}, "Au2": {"Vzz_1e21_V_per_m2": -4.27, "asymmetry": 0.63, "Vzz_axis": "at 57° to its shortest bond (to Al)", "isotope": "197Au", "quadrupole_coupling_size_MHz": 56.5, "highest_NQR_line_MHz": 30.0}, "Al": {"Vzz_1e21_V_per_m2": -0.44, "asymmetry": 0.07, "isotope": "27Al", "quadrupole_coupling_size_MHz": 1.57, "highest_NQR_line_MHz": 0.472}}}, "structure": {"cell": {"a": 4.443, "b": 13.379, "c": 6.58}, "sites": [["Mn", "2a", 0, 0, 0], ["Mn", "2d", 0, 0, 0.5], ["Mn", "4i", 0, 0.3338, 0], ["Au", "4l", 0, 0.5, 0.2518], ["Au", "8n", 0, 0.1703, 0.2621], ["Al", "4j", 0, 0.3385, 0.5]], "relaxed_in": "r²SCAN", "starting_structure": "a calculated one from the Alexandria database"}, "ground_state": {"method": "r²SCAN", "program": "dft", "energy_above_hull_meV_per_atom": 22, "magnetic_order": "antiferromagnetic", "kind_of_order_is_decided_in_this_method": false}, "notes_on_the_results": {"notes": ["By Löwdin's projections in the DFT code, Au1's d orbitals hold 9.67 electrons, and dxy + dx²−y² − (dxz + dyz)/2 − dz² is −0.01, with z along the axis of Vzz; Au2's d orbitals hold 9.66 electrons, and dxy + dx²−y² − (dxz + dyz)/2 − dz² is −0.01, with z along the axis of Vzz. These counts move charge from anions to cations, so they compare only between sites with like neighbours, and to about 0.03 electron. A positive imbalance makes Vzz more positive, but uneven p orbitals, which aren't counted, often outweigh it.", "The gradient at Au1 and Au2 is less sure than the known error says. Those of linear gold(I) were 11 to 38% too small, and those of square-planar gold(III) up to 1.9 mm/s off, most of all where the measured one is near zero.", "At Mn1, Mn2, Mn3 and Al, a coarser mesh of k-points may change the gradient by up to a quarter, or by 0.04 × 10²¹ V/m² where it is small.", "The remaining notes are on the crystal's structure and ground state.", "The magnetic order is undecided, since the lowest states are too close to rank with confidence.", "In its magnetic order, a distortion strains the crystal by up to 2.4% and shifts atoms by up to 0.03 Å, which is averaged out in the structure that is given."]}, "run_times": {"this_property": ["r²SCAN single point with electric field gradients (24 atoms, 480 k-points, spin-polarised): 8.6 min on 16 vCPUs (Intel Xeon).", "r²SCAN single point with electric field gradients on a coarser k-mesh as a check (24 atoms, 240 k-points, spin-polarised): 2.7 min on 16 vCPUs (Intel Xeon).", "r²SCAN single point (24 atoms, 240 k-points, spin-polarised): 1.9 min on 16 vCPUs (AMD EPYC).", "Together these used 3.5 vCPU-hours."]}}